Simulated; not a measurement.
{"material": "amorphous SiO₂/largely crystalline HfO₂ with an oxide layer of 50% Po and 50% Ti", "family": "dipole layers between amorphous silica and largely crystalline hafnia", "design": {"dopant": "Po", "codopant": "Ti", "share": 50}, "added_cations_1e14_per_cm2": {"Po": 3.63, "Ti": 3.63}, "method": "Learned potentials made this structure. NEP89 quenched the two films, and PET-MAD relaxed them, and then, with every mass set to 25 u, melted the middle of the stack at 5000 K, held it at 3200 K for 4.5 ps, cooled it to 1400 K in 9 ps and then to 100 K, and relaxed it. r²SCAN at 500 eV (PAW, Γ point, dipole correction) then relaxed it for up to 12 steps, towards 0.12 eV/Å. Atoms tagged 0 stayed where the potentials put them, and those tagged 2 moved as one body. The undoped stacks' and crystalline oxides' values were calculated beforehand in the DFT code, with the same PAW files. A threshold shift is the vacuum step of a blank, which is the same stack with a layer of HfO₂, less this stack's.", "check_against_measurements": "This method missed its check: for six elements, differences between mean shifts were 0.32 V off, where 0.25 was allowed and predicting no change gives 0.44. That supports a large change's direction, and not its size. The other quantities are unchecked. No measured shift was compared for Po. Measured with Ti alone, in other stacks: about +0.25 V for 1 nm of its oxide (Maeng et al., Applied Physics Letters 96, 082905, 2010).", "limits": "There is no silicon channel, gate metal or fixed charge, and the layer was put at the interface by hand. The potentials have no explicit long-range electrostatics. PET-MAD's energies favour large dipoles more than r²SCAN's do, so it probably exaggerates differences between layers. The slab's free faces can set its gap. The melt's height is fixed by an assumed volume for each oxide, which the added thickness mostly repeats.", "note": "This is one small glass. Its step scatters from glass to glass by 0.6 to 1.2 V, depending on the layer, so only the mean of many is a prediction. A state's shares are as the DFT code divides it among the atoms, and another division would give other shares.", "zero_of_the_shifts": "The blank only adds HfO₂ to HfO₂, which should shift nothing, yet its vacuum step lies 0.26 ± 0.05 V from that of the stack with no layer, for an unknown cause. So the zero of these shifts is unsure by about that much, and those from the blank were mostly more negative than the measured ones.", "threshold_shift_of_all_cells_V": {"mean": -0.823, "standard_error": 0.069, "cells": 125, "mean_from_the_stack_with_no_layer": -0.55}, "r2SCAN": {"vacuum_step_hafnia_less_silica_eV": -1.387, "slab_gap_eV": 3.167, "highest_filled_state_shares": {"O": 0.86, "Si": 0.01, "Hf": 0.01, "Ti": 0.02, "Po": 0.09}, "lowest_empty_state_shares": {"O": 0.18, "Si": 0.0, "Hf": 0.02, "Ti": 0.76, "Po": 0.05}, "threshold_shift_V": -0.253, "largest_force_left_eV_per_angstrom": 0.256, "dopants": {"Po": {"effective_coordination_number": 4.49, "oxygen_bond_angstrom": 2.146, "share_of_its_oxygens_on_Si": 0.29, "share_of_its_oxygens_on_Hf": 0.53}, "Ti": {"effective_coordination_number": 4.4, "oxygen_bond_angstrom": 1.871, "share_of_its_oxygens_on_Si": 0.31, "share_of_its_oxygens_on_Hf": 0.44}}, "Si_O_Si_bridges": 43, "oxygens_on_one_Si": 10, "O_O_bonds": 0}, "HSE06_on_that_structure": {"vacuum_step_hafnia_less_silica_eV": -1.48, "slab_gap_eV": 4.361}, "structure_from_the_learned_potentials": {"cell_angstrom": [10.5, 10.5, 29.0], "elements": "O O Si O Si O Si O O O O Si O Si O O Si O O O O O O Si O O O O Si O O O Si Si Si O O Si O O Si O Si O O Si Si O O Si O Si Si O Si Si O O O O O O O O O O O Si O O Si Si O O Hf Hf O O O Hf Hf O O O O Hf Hf O Hf O Hf Hf O O O O O O O Hf Hf O O O O O O O O O Hf Hf O O O Hf Hf O O Hf O Hf O O O O Hf O Hf Hf O Hf Hf O O O O O Hf O Hf O O O Ti Ti O O O Po O Ti O Po O O O Po O Ti O O O O O O O Po", "tags": "000011001110110101010000001100001000010110110011101011110100011001001010111221221112122122212111212211112111122112121222212221112221122212121221111111111111111111111111", "positions_angstrom": [[2.664, 7.051, 7.366], [5.564, 3.476, 7.838], [6.219, 0.589, 6.868], [2.446, 10.055, 8.778], [5.471, 2.815, 11.516], [7.402, 10.046, 10.01], [6.163, 3.412, 6.337], [1.375, 8.033, 5.333], [6.705, 9.79, 12.525], [6.525, 6.832, 9.952], [8.393, 9.979, 14.417], [8.824, 4.387, 7.155], [4.852, 7.182, 12.181], [8.446, 2.724, 11.749], [7.292, 1.156, 7.98], [9.796, 4.42, 14.069], [5.41, 6.345, 5.844], [3.91, 7.054, 9.741], [6.736, 7.254, 5.534], [9.812, 0.09, 9.151], [0.376, 8.959, 7.585], [8.032, 5.595, 7.835], [9.531, 3.603, 8.395], [0.558, 3.048, 8.417], [3.46, 4.846, 8.416], [6.916, 9.828, 6.133], [6.974, 3.447, 11.708], [8.41, 1.836, 10.392], [0.179, 8.973, 5.986], [4.008, 6.889, 5.15], [3.392, 2.081, 8.438], [5.607, 4.732, 5.52], [4.826, 3.809, 14.385], [7.649, 8.38, 6.325], [3.836, 6.4, 8.293], [9.908, 4.815, 6.015], [5.872, 1.86, 5.871], [7.969, 8.974, 13.221], [5.21, 6.528, 7.442], [0.621, 8.706, 10.251], [0.882, 2.91, 11.464], [7.77, 8.082, 7.936], [5.192, 7.525, 10.622], [9.1, 7.0, 9.921], [9.162, 8.438, 5.688], [3.307, 0.58, 7.815], [7.825, 6.826, 8.941], [1.579, 5.867, 14.269], [5.657, 2.866, 15.405], [0.934, 4.253, 5.909], [4.676, 3.015, 12.936], [4.21, 3.451, 8.701], [8.287, 0.677, 9.276], [5.573, 1.211, 11.194], [0.732, 9.702, 8.966], [6.185, 10.22, 11.054], [0.987, 2.714, 5.288], [4.66, 3.473, 10.283], [1.383, 4.032, 7.438], [1.86, 5.415, 5.276], [4.829, 0.07, 7.564], [9.081, 8.702, 12.059], [1.186, 2.893, 9.869], [2.594, 0.757, 6.36], [7.766, 3.491, 6.356], [3.327, 10.368, 15.879], [0.278, 0.039, 5.48], [2.464, 6.873, 5.746], [5.142, 9.137, 10.493], [0.528, 1.597, 7.669], [9.977, 7.816, 11.03], [1.073, 1.298, 6.139], [4.034, 7.79, 14.699], [6.048, 6.923, 16.299], [8.829, 5.271, 19.642], [2.454, 8.711, 23.43], [0.983, 8.714, 22.036], [1.847, 6.87, 16.554], [8.954, 8.722, 21.829], [2.455, 1.709, 23.429], [8.73, 8.7, 19.68], [7.625, 0.181, 19.54], [5.056, 5.065, 18.222], [1.308, 10.462, 23.85], [2.175, 8.977, 17.93], [2.454, 5.207, 23.427], [10.371, 3.46, 22.314], [2.368, 6.921, 19.665], [7.708, 5.212, 23.414], [3.752, 6.96, 23.8], [5.117, 6.961, 22.324], [3.628, 1.763, 19.719], [3.751, 10.46, 23.805], [7.635, 3.315, 19.422], [10.124, 10.473, 20.206], [7.336, 8.64, 18.205], [8.954, 1.711, 21.832], [10.147, 1.692, 18.22], [0.986, 5.21, 22.031], [5.115, 10.461, 22.326], [3.582, 5.076, 19.682], [4.758, 8.639, 18.095], [4.855, 10.384, 20.121], [4.868, 6.945, 20.11], [3.7, 8.715, 21.844], [6.399, 0.109, 16.406], [10.104, 7.016, 20.161], [10.371, 5.294, 18.302], [4.778, 3.465, 20.271], [6.23, 8.712, 22.03], [5.118, 3.46, 22.323], [0.962, 3.408, 18.437], [10.101, 3.485, 20.16], [6.232, 1.709, 22.037], [1.714, 9.018, 14.523], [10.373, 6.961, 22.312], [3.508, 8.698, 19.698], [9.005, 6.964, 23.782], [6.562, 10.459, 23.848], [7.707, 8.712, 23.415], [8.958, 5.213, 21.829], [6.212, 6.948, 18.385], [1.307, 3.461, 23.85], [9.003, 10.464, 23.792], [3.704, 1.708, 21.843], [2.186, 1.68, 18.209], [0.966, 0.048, 18.614], [0.742, 3.676, 16.249], [7.709, 1.71, 23.42], [10.369, 10.464, 22.317], [3.752, 3.457, 23.799], [6.036, 10.275, 18.284], [8.86, 1.731, 19.764], [6.232, 5.212, 22.029], [6.563, 3.465, 23.845], [1.31, 6.958, 23.845], [7.621, 6.926, 19.955], [9.002, 3.463, 23.785], [0.89, 7.086, 18.34], [3.704, 5.207, 21.843], [9.892, 2.644, 14.945], [0.986, 1.712, 22.035], [6.564, 6.963, 23.843], [7.35, 7.602, 13.801], [5.829, 6.927, 14.587], [0.473, 5.236, 13.011], [1.689, 4.089, 12.217], [3.416, 4.144, 15.138], [9.838, 3.579, 11.542], [6.384, 3.563, 17.692], [8.648, 2.065, 13.227], [2.865, 8.728, 16.065], [0.574, 1.074, 14.898], [2.243, 0.562, 13.866], [0.277, 6.744, 11.935], [2.458, 4.769, 17.858], [2.981, 9.66, 12.341], [2.849, 7.752, 12.95], [5.6, 5.198, 14.114], [2.046, 5.011, 15.962], [1.121, 1.489, 12.164], [10.197, 8.772, 18.258], [7.594, 5.398, 17.983], [2.304, 3.47, 19.989], [5.198, 1.755, 18.352], [2.34, 10.418, 20.044], [8.259, 2.111, 15.926], [6.963, 1.04, 14.735]]}, "structure_after_r2SCAN": {"cell_angstrom": [10.5, 10.5, 29.0], "elements": "O O Si O Si O Si O O O O Si O Si O O Si O O O O O O Si O O O O Si O O O Si Si Si O O Si O O Si O Si O O Si Si O O Si O Si Si O Si Si O O O O O O O O O O O Si O O Si Si O O Hf Hf O O O Hf Hf O O O O Hf Hf O Hf O Hf Hf O O O O O O O Hf Hf O O O O O O O O O Hf Hf O O O Hf Hf O O Hf O Hf O O O O Hf O Hf Hf O Hf Hf O O O O O Hf O Hf O O O Ti Ti O O O Po O Ti O Po O O O Po O Ti O O O O O O O Po", "tags": "000011001110110101010000001100001000010110110011101011110100011001001010111221221112122122212111212211112111122112121222212221112221122212121221111111111111111111111111", "positions_angstrom": [[2.664, 7.051, 7.366], [5.564, 3.476, 7.838], [6.219, 0.589, 6.868], [2.446, 10.055, 8.778], [5.506, 2.753, 11.431], [7.456, 10.009, 9.945], [6.163, 3.412, 6.337], [1.375, 8.033, 5.333], [6.714, 9.784, 12.42], [6.565, 6.777, 9.936], [8.403, 9.964, 14.272], [8.824, 4.387, 7.155], [4.941, 7.188, 12.145], [8.485, 2.703, 11.645], [7.292, 1.156, 7.98], [9.723, 4.341, 13.966], [5.41, 6.345, 5.844], [3.926, 7.011, 9.759], [6.736, 7.254, 5.534], [9.855, 0.069, 9.149], [0.376, 8.959, 7.585], [8.032, 5.595, 7.835], [9.531, 3.603, 8.395], [0.558, 3.048, 8.417], [3.46, 4.846, 8.416], [6.916, 9.828, 6.133], [7.001, 3.39, 11.638], [8.462, 1.831, 10.298], [0.179, 8.973, 5.986], [4.008, 6.889, 5.15], [3.392, 2.081, 8.438], [5.607, 4.732, 5.52], [4.926, 3.768, 14.239], [7.649, 8.38, 6.325], [3.836, 6.4, 8.293], [9.908, 4.815, 6.015], [5.872, 1.86, 5.871], [8.021, 8.972, 13.06], [5.21, 6.528, 7.442], [0.71, 8.677, 10.221], [0.891, 2.877, 11.431], [7.77, 8.082, 7.936], [5.241, 7.487, 10.587], [9.145, 7.008, 9.858], [9.162, 8.438, 5.688], [3.307, 0.58, 7.815], [7.848, 6.82, 8.919], [1.506, 5.853, 14.093], [5.747, 2.9, 15.32], [0.934, 4.253, 5.909], [4.75, 2.836, 12.88], [4.21, 3.451, 8.701], [8.328, 0.648, 9.221], [5.603, 1.176, 11.025], [0.769, 9.693, 8.952], [6.203, 10.183, 10.933], [0.987, 2.714, 5.288], [4.663, 3.487, 10.276], [1.383, 4.032, 7.438], [1.86, 5.415, 5.276], [4.829, 0.07, 7.564], [9.158, 8.805, 11.914], [1.217, 2.865, 9.848], [2.594, 0.757, 6.36], [7.766, 3.491, 6.356], [3.312, 10.3, 15.739], [0.278, 0.039, 5.48], [2.464, 6.873, 5.746], [5.178, 9.09, 10.377], [0.528, 1.597, 7.669], [10.018, 7.824, 10.953], [1.073, 1.298, 6.139], [4.1, 7.722, 14.492], [6.131, 6.887, 15.881], [8.785, 5.157, 19.212], [2.479, 8.618, 22.979], [1.008, 8.622, 21.585], [2.028, 6.836, 16.279], [8.979, 8.63, 21.378], [2.481, 1.617, 22.978], [8.697, 8.608, 19.237], [7.581, 0.156, 19.013], [4.848, 5.145, 17.716], [1.333, 10.37, 23.399], [2.082, 8.855, 17.655], [2.48, 5.115, 22.976], [10.396, 3.368, 21.863], [2.312, 6.843, 19.328], [7.733, 5.12, 22.963], [3.778, 6.867, 23.348], [5.143, 6.869, 21.873], [3.52, 1.618, 19.28], [3.776, 10.368, 23.354], [7.654, 3.249, 19.188], [10.1, 10.382, 19.747], [7.236, 8.548, 17.822], [8.98, 1.619, 21.381], [10.107, 1.631, 17.767], [1.011, 5.117, 21.58], [5.14, 10.369, 21.875], [3.506, 5.078, 19.26], [4.582, 8.511, 17.532], [4.85, 10.195, 19.694], [4.853, 6.911, 19.675], [3.725, 8.623, 21.393], [6.232, -0.058, 15.955], [10.1, 6.948, 19.724], [10.27, 5.227, 17.839], [4.9, 3.414, 19.642], [6.255, 8.62, 21.579], [5.144, 3.368, 21.872], [0.946, 3.326, 18.068], [10.143, 3.396, 19.727], [6.257, 1.617, 21.586], [1.782, 8.914, 14.352], [10.398, 6.869, 21.861], [3.457, 8.606, 19.306], [9.03, 6.872, 23.331], [6.587, 10.367, 23.397], [7.732, 8.62, 22.964], [8.983, 5.121, 21.378], [6.194, 6.815, 17.937], [1.333, 3.369, 23.399], [9.028, 10.372, 23.341], [3.729, 1.616, 21.392], [2.116, 1.608, 17.785], [0.894, -0.027, 18.15], [0.823, 3.581, 15.922], [7.734, 1.618, 22.969], [10.395, 10.372, 21.866], [3.777, 3.364, 23.348], [5.952, 10.149, 17.853], [8.842, 1.648, 19.328], [6.257, 5.12, 21.578], [6.588, 3.372, 23.394], [1.335, 6.866, 23.394], [7.62, 6.829, 19.521], [9.028, 3.37, 23.334], [0.843, 6.998, 17.956], [3.729, 5.115, 21.392], [9.901, 2.511, 14.804], [1.011, 1.62, 21.584], [6.589, 6.871, 23.392], [7.476, 7.527, 13.499], [5.885, 6.862, 14.166], [0.361, 5.171, 12.883], [1.681, 4.063, 12.185], [3.497, 4.144, 14.904], [9.85, 3.603, 11.456], [6.098, 3.45, 17.667], [8.722, 1.976, 13.075], [3.139, 8.592, 16.005], [0.587, 0.914, 14.882], [2.268, 0.477, 13.841], [0.256, 6.734, 11.872], [2.329, 4.774, 17.578], [3.103, 9.684, 12.278], [2.818, 7.786, 12.832], [5.707, 5.099, 13.795], [2.08, 4.986, 15.648], [1.06, 1.478, 12.171], [10.116, 8.668, 17.792], [7.446, 5.204, 17.63], [2.361, 3.361, 19.607], [4.985, 1.51, 17.889], [2.302, 10.371, 19.609], [8.262, 1.996, 15.776], [7.004, 1.032, 14.501]]}, "run_times": ["melt and quench of 2 cells with the learned potential PET-MAD, 64 runs (168 atoms): 2,137 to 4,847 s each on 4 vCPUs (AMD EPYC, Intel Xeon).", "r²SCAN relaxation, 127 runs (168 atoms): 443 to 2,405 s each on 16 vCPUs (AMD EPYC, Intel Xeon).", "HSE06 single point, 4 runs (168 atoms): 873 to 1,854 s each on 16 vCPUs (AMD EPYC, Intel Xeon)."]}